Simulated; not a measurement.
{"series": "Scattering at the faces of Al3Hf (D022), flat and bare", "what_changes": "the face", "about": "These values are gathered from the members' own records, and the series may have further members that aren't given here. A pair of members is compared in the methods that have both. The methods disagree on it if two put it in opposite orders, each by more than any stated margin, and it's otherwise too close to tell if one is within that margin. Signs are counted likewise. A percentage is null where the mean size is within the margin. Agreement between methods doesn't show that they're right.", "quantities": [{"quantity": "drift_lost", "methods_and_checks": ["Plane-wave PAW DFT in the DFT code gave the probabilities with which the face reflects each Bloch state at the Fermi level of a half-infinite crystal into each other one. Boltzmann's equation then gave what that costs a current along the face, with the crystal's own band velocities and one mean free path for all states. Nothing is fitted. Each face is flat, and was relaxed in r²SCAN in its smallest repeat. All methods share those structures. Faces and their endings were chosen by their geometry, and not by their energies. drift_lost is 0 for a face that keeps every electron's velocity along it, and 1 for a diffuse one, and it passes 1 where electrons are turned back. One minus it is the specularity that gives a thick film the same resistivity under Fuchs' boundary condition on this crystal's own Fermi surface. That isn't the one that the free-electron formula would fit, nor the share that keeps its wavevector. The added resistivity times the thickness is for one such face on a film that is much thicker than the mean free path, and doesn't depend on that path. Both are means over the current's directions in the face, unless one is named. A point defect's cross-section is the rise in drift_lost over the flat bare face's, times the area for each defect. The atoms are frozen. Left out are roughness on scales beyond the cell, any conduction by surface states or by a covering layer itself, collisions while an electron lingers at the face, and a thin film's own quantised bands. This method missed its lab check. The main method differed from 14 measured rises in resistivity of thin single-crystal films, of 6 elemental metals, by a factor of 1.8 on average (all too low), with a guessed roughness or cover and the other face diffuse. In the one magnet it was over fourfold too low. It differed from 12 measured effects of covering or roughening a face by a factor of 2.0 on average, and on differences between one metal's covers did hardly better than predicting none. Nearly all of those measurements are from one laboratory. No compound has a firm check. Earlier calculations of scattering at faces missed too. For adsorbates in eight small cells, a cutoff of 570 eV, a thicker slab and a denser self-consistent mesh each moved drift_lost by at most 1.5%, four times the summed k-points by at most 3% (but one bare face's by 7%), and a deeper and finer relaxation by at most 6%. Cells 1.5 times as wide moved it by at most 3% for four rough faces and by +13% for an oxidised one, and raised four lone adsorbates' cross-sections by 0 to 23%. A smearing of 0.2 eV can itself change a face's reflections. Quantum wave packets, in tight-binding models fitted to DFT, were run on wide unrelaxed films 4 to 10 nm thick, with a lifetime of 15 fs. Their rise over the bulk's resistivity was the following multiple of this model's for the same finite film: 1.07 to 1.4 for rough Cu(111) and Cu(100), 1.4 to 1.6 for rough Rh(111), 1.6 to 2.4 for rough Mo(100), 0.8 to 0.9 for flat Cu(111), 1.2 to 1.3 for flat Rh(111), and 1.6 to 1.9 for flat Mo(100). On flat Cu(100) they gave a rise of 2 to 4%, where this model gives under 0.5%."], "members": [{"member": "Al3Hf(001), ending in Al", "r²SCAN": 0.229, "PBEsol": 0.232, "LAK": 0.224, "PBEsol+SOC": 0.216}, {"member": "Al3Hf(112)", "r²SCAN": 0.702, "PBEsol": 0.712, "LAK": 0.712, "PBEsol+SOC": 0.71}], "agreement": {"margin": 0.02, "all methods": {"on_each_member's_sign": {"agree": 2, "disagree": 0}, "on_each_pair's_order": {"agree": 1, "disagree": 0}}, "PBEsol against r²SCAN": {"on_each_member's_sign": {"agree": 2, "disagree": 0}, "on_each_pair's_order": {"agree": 1, "disagree": 0}, "mean_difference": 0.0065, "mean_absolute_difference_as_percent_of_the_mean_size": 1.4, "mean_absolute_difference_in_changes_between_members_as_percent_of_their_mean_size": 1.5}, "LAK against r²SCAN": {"on_each_member's_sign": {"agree": 2, "disagree": 0}, "on_each_pair's_order": {"agree": 1, "disagree": 0}, "mean_difference": 0.0025, "mean_absolute_difference_as_percent_of_the_mean_size": 1.6, "mean_absolute_difference_in_changes_between_members_as_percent_of_their_mean_size": 3.2}, "PBEsol+SOC against r²SCAN": {"on_each_member's_sign": {"agree": 2, "disagree": 0}, "on_each_pair's_order": {"agree": 1, "disagree": 0}, "mean_difference": -0.0025, "mean_absolute_difference_as_percent_of_the_mean_size": 2.3, "mean_absolute_difference_in_changes_between_members_as_percent_of_their_mean_size": 4.4}}}, {"quantity": "one face's added resistivity times the film's thickness, in µΩ cm nm", "methods_and_checks": ["Plane-wave PAW DFT in the DFT code gave the probabilities with which the face reflects each Bloch state at the Fermi level of a half-infinite crystal into each other one. Boltzmann's equation then gave what that costs a current along the face, with the crystal's own band velocities and one mean free path for all states. Nothing is fitted. Each face is flat, and was relaxed in r²SCAN in its smallest repeat. All methods share those structures. Faces and their endings were chosen by their geometry, and not by their energies. drift_lost is 0 for a face that keeps every electron's velocity along it, and 1 for a diffuse one, and it passes 1 where electrons are turned back. One minus it is the specularity that gives a thick film the same resistivity under Fuchs' boundary condition on this crystal's own Fermi surface. That isn't the one that the free-electron formula would fit, nor the share that keeps its wavevector. The added resistivity times the thickness is for one such face on a film that is much thicker than the mean free path, and doesn't depend on that path. Both are means over the current's directions in the face, unless one is named. A point defect's cross-section is the rise in drift_lost over the flat bare face's, times the area for each defect. The atoms are frozen. Left out are roughness on scales beyond the cell, any conduction by surface states or by a covering layer itself, collisions while an electron lingers at the face, and a thin film's own quantised bands. This method missed its lab check. The main method differed from 14 measured rises in resistivity of thin single-crystal films, of 6 elemental metals, by a factor of 1.8 on average (all too low), with a guessed roughness or cover and the other face diffuse. In the one magnet it was over fourfold too low. It differed from 12 measured effects of covering or roughening a face by a factor of 2.0 on average, and on differences between one metal's covers did hardly better than predicting none. Nearly all of those measurements are from one laboratory. No compound has a firm check. Earlier calculations of scattering at faces missed too. For adsorbates in eight small cells, a cutoff of 570 eV, a thicker slab and a denser self-consistent mesh each moved drift_lost by at most 1.5%, four times the summed k-points by at most 3% (but one bare face's by 7%), and a deeper and finer relaxation by at most 6%. Cells 1.5 times as wide moved it by at most 3% for four rough faces and by +13% for an oxidised one, and raised four lone adsorbates' cross-sections by 0 to 23%. A smearing of 0.2 eV can itself change a face's reflections. Quantum wave packets, in tight-binding models fitted to DFT, were run on wide unrelaxed films 4 to 10 nm thick, with a lifetime of 15 fs. Their rise over the bulk's resistivity was the following multiple of this model's for the same finite film: 1.07 to 1.4 for rough Cu(111) and Cu(100), 1.4 to 1.6 for rough Rh(111), 1.6 to 2.4 for rough Mo(100), 0.8 to 0.9 for flat Cu(111), 1.2 to 1.3 for flat Rh(111), and 1.6 to 1.9 for flat Mo(100). On flat Cu(100) they gave a rise of 2 to 4%, where this model gives under 0.5%."], "members": [{"member": "Al3Hf(001), ending in Al", "r²SCAN": 5.93, "PBEsol": 6.04, "LAK": 5.83, "PBEsol+SOC": 5.77}, {"member": "Al3Hf(112)", "r²SCAN": 18.6, "PBEsol": 18.83, "LAK": 18.83, "PBEsol+SOC": 18.99}], "agreement": {"margin": 0.3, "all methods": {"on_each_member's_sign": {"agree": 2, "disagree": 0}, "on_each_pair's_order": {"agree": 1, "disagree": 0}}, "PBEsol against r²SCAN": {"on_each_member's_sign": {"agree": 2, "disagree": 0}, "on_each_pair's_order": {"agree": 1, "disagree": 0}, "mean_difference": 0.17, "mean_absolute_difference_as_percent_of_the_mean_size": 1.4, "mean_absolute_difference_in_changes_between_members_as_percent_of_their_mean_size": 0.9}, "LAK against r²SCAN": {"on_each_member's_sign": {"agree": 2, "disagree": 0}, "on_each_pair's_order": {"agree": 1, "disagree": 0}, "mean_difference": 0.065, "mean_absolute_difference_as_percent_of_the_mean_size": 1.3, "mean_absolute_difference_in_changes_between_members_as_percent_of_their_mean_size": 2.6}, "PBEsol+SOC against r²SCAN": {"on_each_member's_sign": {"agree": 2, "disagree": 0}, "on_each_pair's_order": {"agree": 1, "disagree": 0}, "mean_difference": 0.115, "mean_absolute_difference_as_percent_of_the_mean_size": 2.2, "mean_absolute_difference_in_changes_between_members_as_percent_of_their_mean_size": 4.3}}}]}